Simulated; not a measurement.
{"formula": "ScPt3", "space_group": "Pm-3m", "property": "surface energy and work function", "of": {"face": "(1 1 0)", "terminations": ["ScPt, with 2 Pt at 1.41 Å beneath it as cut", "2 Pt, with ScPt at 1.41 Å beneath it as cut"]}, "method": {"name": "r²SCAN on a slab", "program": "dft", "known_error": "In our r²SCAN tests, work functions were 0.2 eV too low on average and up to 0.7 (37 faces of 16 crystals), and five elements' mean surface energies within 21% of measurement; compounds' are untested."}, "notes": ["The surface stress is rough: in our test on one face of a metal, it went from 0.8 to 1.9 N/m with the mesh and the thickness.", "The cut breaks 26.8 Pt–Pt (2.81 Å) and 26.8 Sc–Pt (2.81 Å) bonds per nm², for the two new faces together.", "The slab's two sides differ, so its energy and stress are their means, and any pair of numbers is in the order of the terminations.", "The slab is bare and stoichiometric. A learned potential (PET-OMat) chose its cut and starting positions, from which r²SCAN relaxed it, with its middle held. A reconstruction may have been missed, and no other thickness was tried.", "The values leave out spin–orbit coupling."], "structure": {"cell": {"a": 3.978}, "sites": [["Sc", "1a", 0, 0, 0], ["Pt", "3c", 0, 0.5, 0.5]], "relaxed_in": "r²SCAN", "starting_structure": "a measured one from the Crystallography Open Database", "slab": {"atoms": 24, "thickness_A": 16.9, "surface_cell": {"a": 3.98, "b": 5.63, "gamma": 90.0}}}, "values": {"mean_surface_energy_J_per_m2": 2.2, "work_function_eV": [3.63, 4.77], "mean_tensile_surface_stress_averaged_over_directions_N_per_m": 1.0, "outer_atoms_move_out_from_slab_middle_A": [{"Sc": -0.09, "Pt": -0.19}, {"Pt": -0.12}]}, "ground_state": {"method": "r²SCAN", "program": "dft", "energy_above_hull_meV_per_atom": 0, "magnetic_order": "none"}, "notes_on_the_results": {"notes": ["Another cut of this face gives 2.15 J/m²."]}, "run_times": {"this_property": ["The learned potential PET-OMat, first guess at the structure, which DFT may not use (4 atoms): 8 s on 4 vCPUs (Intel Xeon).", "The learned potential PET-OMat, screening and relaxations of candidate slabs, 3 runs (at most 112 atoms): from 23 s (1 face) to 93 s (8 faces) on 16 vCPUs (AMD EPYC), summing to 2.7 min.", "r²SCAN relaxation in a fixed cell, 5 runs (cell with vacuum): from 19 s (28 atoms, 49 k-points, 4 steps) to 62 s (32 atoms, 49 k-points, 5 steps) on 16 vCPUs (AMD EPYC), summing to 3.4 min.", "r²SCAN single point, 4 runs (cell with vacuum): from 20 s (28 atoms, 100 k-points) to 2.1 min (48 atoms, 70 k-points) on 16 vCPUs (AMD EPYC), summing to 4.1 min.", "r²SCAN single point, 6 runs: from 14 s (4 atoms, 3,332 k-points) to 45 s (8 atoms, 1,680 k-points) on 4 vCPUs (AMD EPYC), summing to 3.0 min.", "Together these used 2.9 vCPU-hours.", "These runs were for 5 cuts of its faces together."]}}